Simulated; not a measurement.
{"property": "capture of carriers at a defect's level", "host": "3C-SiC", "formula": "SiC", "space_group": "F-43m", "defect": "Zn on a site of Si", "symbol": "Zn_Si", "level": "(0/-1)", "series": ["Capture at the levels of Zn_Si in 3C-SiC", "Capture at the (0/-1) level of Zn_Si in 3C-SiC, alone and with a neighbouring defect", "Capture at the (0/-1) level of defects on a site of Si in 3C-SiC", "Capture at the (0/-1) level of Zn on a group-IV site, in several hosts"], "method": "Every value is calculated by DFT, and not measured, in our plane-wave PAW DFT code. Each is under its method's name: the screened hybrid HSE06; DD-r²SCAN, which is r²SCAN with a share of 1/ε∞ = 0.153 of unscreened exact exchange; the middle-range hybrid HISS; or plain r²SCAN, whose gap is too narrow. The cell has 216 sites, on r²SCAN's lattice, with a shifted 2×2×2 k-mesh and smooth cutoffs centred on 390 eV (HSE06, DD-r²SCAN, HISS and r²SCAN). Each charge's start came from a search of many sites, shapes and spins in r²SCAN and HSE06. HSE06 relaxed those starts. To find two states that a downhill path joins, one charge's structure is then given the other charge and relaxed. Each method relaxed both states at those spins, and followed each along the line through the minima, with closed shells kept unpolarised. Lower electronic states were searched for at both minima's structures, and not at the other points. The points take a looser SCF tolerance than the default, which moved a test's energy by under 0.2 meV. Where the carrier leaves its orbital on the defect, the difference of the two curves is extended as a straight line. Levels have Kumagai and Oba's correction (Phys. Rev. B 89, 195205), and count from that method's own band edges. The ions beyond the cell are added, as a second vibration that a point charge displaces, to the relaxation energies, Huang–Rhys factors, light, barriers and cross-sections. Cross-sections follow Alkauskas, Yan and Van de Walle (Phys. Rev. B 90, 075202), on each method's anharmonic curves. All take HSE06's electron–phonon coupling with the bands within 26 meV of the edge, uncorrected for the cell's charge, and a point charge's Sommerfeld factor at HSE06's harmonic mean mass. That analysis is by our own code. There is no spin–orbit coupling, dispersion term, vibrational entropy or narrowing of the gap by vibrations.", "lab_check": {"result": "This kind missed most of the marks that were set before it was compared with measurements. Only its levels passed. The figures are HSE06's, mostly for Si, Ge and GaN, and no gate oxide or silicon nitride was checked.", "levels": "Passed in HSE06 and DD-r²SCAN, and missed in the other two. 55 of 57 were found, and missed by 0.13 eV on average (10% of the gap), and by up to 0.67. DD-r²SCAN's missed by 0.13, HISS's by 0.18 and r²SCAN's by 0.28. Differences within a host missed by 0.14 eV, which is 90% of their mean size, though those over 0.2 eV had the right sign in 93% of pairs. The only three in oxides (Ga₂O₃ and ZnO) were all about 0.4 eV too shallow (34 to 71% of their depth). HSE06's gaps of GaN and AlN are 8% too narrow, and the other hybrids' 5 to 16% too wide. Oxides' gaps may be further off.", "relaxation_energies": "Missed. 20 were too large by 0.17 eV on average (53% of the measured mean), as an offset and not a factor, and the other hybrids' were larger still. In GaN about 0.07 eV of that comes from how the measured ones are defined. Changes within a host were good to 28%, and those over 0.1 eV had the right sign in 96% of pairs. Ten phonon energies were 37% too low, largely as they leave out the ions beyond the cell.", "light": "Missed. All 16 energies were too low, by 0.45 eV on average (17%; DD-r²SCAN's missed by 12% and HISS's by 11%) and by up to 1.3 in ZnO, though changes over 0.2 eV within a host all had the right sign. Ten widths in GaN were within 11% on average, but their order was unreliable.", "cross_sections": "Missed badly. 30 of 44 got a value. The 16 that release under three times their relaxation energy were off by a median factor of 10, and by up to 10⁵. The other 14 were off by a median factor of about 6,000, and by up to 10¹⁰ or more, nearly all too low, as were all 7 at attractive centres.", "barriers": "Missed. The cross-sections' own had a value for only 11, which missed by 0.02 eV on average, or as much as their size. Of the 16 classical barriers on the curves, 8 were under 0.1 eV, and the rest were 0.12 to 2.3 eV. So a high barrier or a small cross-section here doesn't show that the real capture is slow."}, "known_error": "A random sample, of 69 levels of 25 defects, was repeated in HSE06 in a cell about twice as large, at one k-point. In gaps over 2 eV the levels moved by 0.3% of the gap on average, the relaxation energies by 1.5% of their mean and the barriers by 5% of theirs. In narrower gaps those were 1.3%, 7% and 27%, the last mostly in a few cases. Cross-sections typically moved under twofold, but at worst by over 10⁵ (in Ge). By the later, fuller set of those repeats, about one in nine distances between the minima, and one in seven Huang–Rhys factors, moved by 10% or more. Searching 26 crossings in all coordinates changed their barriers by about 20% of their mean, and lowered 5 by over 0.1 eV. In a small cell, VASP's HSE06 repeated 172 sums of the two relaxation energies to 0.3% of their mean in the wider gaps, and to 0.5% in the narrower. In one more it ended in another electronic state, and was 55% higher. A barrier that rests on an extended curve is rough. Searching 47 defects again, with three times the random moves, found a state that was over 0.1 eV lower at 5 of their 154 stable charges (3%), all in oxides.", "definitions": "Q is the mass-weighted distance along the straight line from the higher charge's minimum (x = 0) to the lower's (x = 1). A charge's relaxation energy is its energy at the other's structure above its own minimum. Its phonon energy is from the cell's curvature along Q about that minimum, and its Huang–Rhys factor counts the phonons in its relaxation. A barrier on the curves is the least classical energy at which the two states meet, with the carrier at its band's edge. Tunnelling or a crossing off the line can make a real activation energy far lower, and a repulsive centre's field adds to it. Marcus's is (released − λ)²/4λ, for the mean relaxation energy λ, where the two are within twofold. A capture is inverted if it releases more than the final charge's relaxation energy. Light's energies are vertical ones, between the level and that band's edge. They're given where they lie in the gap and both charges keep the carrier on the defect, and don't show that it glows. A width is at half height, for a Gaussian. It takes one vibration along the line for all those in the cell, and so is narrower than they would give wherever soft and stiff ones both take part. A cross-section is for direct capture by many phonons alone, into one final structure, and is the coefficient over √(3kT/m), with the density-of-states mass. It leaves out capture through excited or hydrogen-like states, other vibrations, Auger capture and light, so a real one can be far larger. The carrier is taken to be in its band, though many oxides trap holes by themselves. A host's atom between the sites, with an empty site beside it, has sometimes just swung aside by about 1 Å, with its bonds whole. A small v is a vacancy.", "notes_with_values_in_HSE06_unless_they_name_another_method": ["Some of these results are doubtful; see the notes after them."], "band_gap_eV": {"HSE06": 2.23, "DD-r²SCAN": 2.6, "HISS": 2.75, "r²SCAN": 1.72}, "level_above_valence_band_eV": {"HSE06": 0.8, "DD-r²SCAN": 0.95, "HISS": 1.01, "r²SCAN": 0.56}, "distance_between_the_minima_u½Å": {"HSE06": 0.95, "DD-r²SCAN": 1.73, "HISS": 1.16, "r²SCAN": 1.37}, "longest_move_of_an_atom_Å": {"HSE06": 0.09, "DD-r²SCAN": 0.17, "HISS": 0.11, "r²SCAN": 0.13}, "part_of_each_relaxation_energy_from_ions_beyond_the_cell_eV": 0.08, "states": [{"charge": 0, "net_spin_μB": 2, "structure_in_HSE06": "One Zn lies on a 4-fold site of Si, with 4 C at 1.98 to 2.13 Å.", "relaxation_is_a_rough_one_from_an_extended_curve_in": "r²SCAN", "relaxation_energy_eV": {"HSE06": 0.3, "DD-r²SCAN": 0.32, "HISS": 0.39, "r²SCAN": 0.2}, "phonon_energy_meV": {"HSE06": 45, "DD-r²SCAN": 40, "HISS": 43, "r²SCAN": 38}, "Huang_Rhys_factor": {"HSE06": 5.6, "DD-r²SCAN": 6.6, "HISS": 7.8, "r²SCAN": 3.7}}, {"charge": -1, "net_spin_μB": 1, "structure_in_HSE06": "One Zn lies on a 4-fold site of Si, with 4 C at 2.01 to 2.19 Å.", "relaxation_energy_eV": {"HSE06": 0.31, "DD-r²SCAN": 0.34, "HISS": 0.45, "r²SCAN": 0.23}, "phonon_energy_meV": {"HSE06": 51, "DD-r²SCAN": 43, "HISS": 51, "r²SCAN": 42}, "Huang_Rhys_factor": {"HSE06": 5.2, "DD-r²SCAN": 6.8, "HISS": 7.9, "r²SCAN": 4.2}}], "electron_capture": {"reaction": "Zn_Si(0) + e⁻ → Zn_Si(-1)", "centre": "neutral", "energy_released_eV": {"HSE06": 1.43, "DD-r²SCAN": 1.65, "HISS": 1.74, "r²SCAN": 1.17}, "barrier_rests_on_an_extended_curve_in": "HSE06, DD-r²SCAN, HISS and r²SCAN", "barrier_on_the_curves_eV": {"HSE06": "0.9 to 1.8, by where the extension begins"}, "Marcus's_barrier_eV": {"HSE06": 1.03, "DD-r²SCAN": 1.32, "HISS": 1.05, "r²SCAN": 1.06}, "emitted_light_eV": {"HSE06": 1.12, "DD-r²SCAN": 1.31, "HISS": 1.29, "r²SCAN": 0.94}, "its_width_at_0_K_eV": {"HISS": 0.37}, "absorbed_light_that_frees_the_carrier_eV": {"HSE06": 1.73, "DD-r²SCAN": 1.97, "HISS": 2.13}, "doubts_on_the_cross_section": "The coupling is that of one of several orbitals of nearly the same energy, so the carrier's own may differ.", "direct_multiphonon_cross_section_at_300_K_cm²": {"DD-r²SCAN": 2.6e-22, "HISS": 1.2e-22, "r²SCAN": 1.4e-21}, "its_range_among_the_hybrids_in_decades": 0.3, "in_HSE06": {"coupling_eV_per_u½Å": 0.008, "coupling_taken_at": "Zn_Si(-1)", "Sommerfeld_factor_at_300_K": 1.0}}, "hole_capture": {"reaction": "Zn_Si(-1) + h⁺ → Zn_Si(0)", "centre": "attractive", "energy_released_eV": {"HSE06": 0.8, "DD-r²SCAN": 0.95, "HISS": 1.01, "r²SCAN": 0.56}, "barrier_rests_on_an_extended_curve_in": "HSE06, DD-r²SCAN, HISS and r²SCAN", "Marcus's_barrier_eV": {"HSE06": 0.2, "DD-r²SCAN": 0.29, "HISS": 0.21, "r²SCAN": 0.14}, "emitted_light_eV": {"HSE06": 0.5, "DD-r²SCAN": 0.63, "HISS": 0.62}, "its_width_at_0_K_eV": {"HSE06": 0.32, "DD-r²SCAN": 0.29, "HISS": 0.35}, "absorbed_light_that_frees_the_carrier_eV": {"HSE06": 1.11, "DD-r²SCAN": 1.29, "HISS": 1.46, "r²SCAN": 0.79}, "doubts_on_the_cross_section": "The coupling is that of one of several orbitals of nearly the same energy, so the carrier's own may differ. An attractive centre often captures much faster through its hydrogen-like states.", "direct_multiphonon_cross_section_at_300_K_cm²": {"HSE06": 7e-16, "DD-r²SCAN": 8.1e-17, "HISS": 2.6e-16, "r²SCAN": 1.5e-15}, "its_range_among_the_hybrids_in_decades": 0.9, "in_HSE06": {"coupling_eV_per_u½Å": 0.054, "coupling_taken_at": "Zn_Si(-1)", "Sommerfeld_factor_at_300_K": 11.0, "coefficient_at_300_K_cm³_per_s": 6.2e-09, "cross_section_cm²": {"150 K": 9.2e-16, "450 K": 8e-16}, "its_activation_energy_near_300_K_eV": 0.0}}, "agreement_between_methods": {"the_level_lies": {"in the gap's lower half": "HSE06, DD-r²SCAN, HISS and r²SCAN"}, "the_lower_barrier_on_the_curves_is": {"the hole's": "DD-r²SCAN, HISS and r²SCAN"}, "the_electron's_capture_is": {"inverted": "HSE06, DD-r²SCAN, HISS and r²SCAN"}, "the_hole's_capture_is": {"inverted": "HSE06, DD-r²SCAN, HISS and r²SCAN"}, "range_of_λ_among_the_hybrids_as_percent_of_its_mean": 32}, "atoms_in_HSE06": {"orbital_that_takes_the_carrier": "By Löwdin's projections at x = 0.5 and one k-point, which can make like atoms differ, it has 40% on C3 (mostly p), 10% on C1 (mostly p), 10% on C2 (mostly p) and 6% on Zn1 (mostly p), and 6% on the half of the atoms that is furthest from the defect.", "bonds_and_near_distances_that_change_most_Å_from_0_to_-1": ["C3–Zn1 2.134 → 2.006", "C4–Zn1 2.134 → 2.190", "Si5–C3 1.862 → 1.824", "Si4–C3 1.862 → 1.824", "Si1–C1 1.855 → 1.824", "Si2–C2 1.855 → 1.824"], "columns": "atom | place at x = 0, in Å from the defect's middle | move to x = 1, in Å | moments at x = 0 and 1, in μB | Bader charges likewise", "nearest_atoms": ["Zn1 | 0.00 0.00 0.00 | 0.06 -0.06 -0.04 | 0.21 0.10 | 0.86 0.86", "C1 | -1.19 -1.19 1.05 | -0.01 0.02 0.02 | 0.11 0.04 | -2.55 -2.65", "C2 | 1.19 1.19 1.05 | -0.02 0.01 0.02 | 0.11 0.04 | -2.56 -2.65", "Si1 | -2.19 -0.01 2.09 | 0.00 -0.01 0.01 | 0.02 0.00 | 2.86 2.87", "Si2 | 0.01 2.19 2.09 | 0.01 0.00 0.01 | 0.02 0.00 | 2.86 2.87", "Si3 | 2.20 -2.20 -0.07 | -0.02 0.02 -0.04 | 0.04 0.01 | 2.86 2.85", "Si4 | -0.02 -2.20 -2.28 | 0.04 0.01 0.01 | 0.03 0.00 | 2.86 2.87", "Si5 | 2.20 0.02 -2.28 | -0.01 -0.04 0.01 | 0.03 0.00 | 2.86 2.87"]}, "curves_in_HSE06": {"columns": "x | Q in u½Å | the cell's energy in eV above its own minimum, of Zn_Si(0) | of Zn_Si(-1). Brackets mark a point that the curve leaves out, as one charge's electrons are changing their state there or before it, and a dash one that wasn't obtained.", "points": ["-3.56 | -3.40 | 2.592 | –", "-2.59 | -2.47 | 1.394 | –", "-1.68 | -1.60 | 0.595 | –", "-0.80 | -0.77 | 0.137 | (0.433)", "0.00 | 0.00 | 0.000 | (0.230)", "0.25 | 0.24 | 0.014 | 0.144", "0.50 | 0.48 | 0.055 | 0.067", "0.75 | 0.72 | 0.123 | 0.017", "1.00 | 0.95 | 0.220 | 0.000", "1.72 | 1.64 | (0.413) | 0.154", "2.40 | 2.29 | – | 0.620", "3.06 | 2.92 | – | 1.422", "3.73 | 3.56 | – | 2.629"]}, "host_crystal": {"primitive_cell_Å": ["2.1783 -2.1783 0.0000", "-2.1783 0.0000 -2.1783", "2.1783 2.1783 0.0000"], "supercell_matrix": [[-3, 0, 3], [-3, 0, -3], [-3, -6, -3]], "nearest_image_Å": 13.1, "means_over_directions_in_r²SCAN": {"optical_permittivity": 6.55, "static_permittivity": 9.86, "mean_longitudinal_optical_phonon_meV": 121}, "masses_of_one_band_and_valley_in_HSE06": {"electron": {"density_of_states": 0.32, "harmonic_mean": 0.28}, "hole": {"density_of_states": 1.7, "harmonic_mean": 0.46}}}, "notes_on_the_results": {"notes_with_values_in_HSE06_unless_they_name_another_method": ["In HSE06 the range of the electron's barrier includes an extension from a point at which two orbitals seem to mix, which tends to be too high.", "In HSE06, DD-r²SCAN and r²SCAN the carrier changes its orbital on the defect between the minima. The curves keep to one orbital, so barriers beyond that change are less sure."]}, "run_times": ["HSE06 relaxation and search for lower electronic states in our DFT code, 3 runs (216 atoms): 33 to 41 s each on one H100.", "HSE06 in our DFT code: both charges' relaxations, the points of both curves, and the searches for lower electronic states (216 atoms): 342 s on one H100.", "HSE06 relaxation of the perfect supercell, and band edges in the primitive cell, in our DFT code (216 atoms): 14 s on one H200.", "HSE06 electron–phonon couplings with the band edges in our DFT code (216 atoms): 187 s on one H100.", "DD-r²SCAN in our DFT code: both charges' relaxations, the points of both curves, and the searches for lower electronic states (216 atoms): 480 s on one H100.", "DD-r²SCAN relaxation of the perfect supercell, and band edges in the primitive cell, in our DFT code (216 atoms): 19 s on one H200.", "HISS in our DFT code: both charges' relaxations, the points of both curves, and the searches for lower electronic states (216 atoms): 347 s on one H100.", "HISS relaxation of the perfect supercell, and band edges in the primitive cell, in our DFT code (216 atoms): 27 s on one H200.", "r²SCAN in our DFT code: both charges' relaxations, the points of both curves, and the searches for lower electronic states (216 atoms): 2,185 s on 32 vCPUs (AMD EPYC 9755).", "r²SCAN relaxation of the perfect supercell, and band edges in the primitive cell, in our DFT code (216 atoms): 22 s on 32 vCPUs (AMD EPYC)."]}